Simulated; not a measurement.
{"formula": "IrPTe", "space_group": "Pbca", "property": "phonon spectrum", "method": {"name": "harmonic phonons by finite displacements in r²SCAN", "program": "The DFT code for the forces and phonopy 4.13 for the interpolation, with our own scripts for the force constants and sums", "known_error": "In our tests of r²SCAN on insulators without moments, the highest optical frequency at Γ, without any longitudinal shift, was typically 1.3% from the measured one (91 crystals) and the entropy at 298 K 1.2% (62), with nine in ten within about 6 and 4%, but one soft polar mode was 30% too low."}, "notes": ["The force constants are from frozen waves at 8 distinct wavevectors, on a superlattice that is at least 12 Å across.", "The LO–TO splitting is from Born charges and ε∞ found by perturbation theory with r²SCAN.", "The sums over the modes are given whether or not the crystal survives to each temperature, and leave out anharmonicity and thermal expansion.", "An instability between the calculated wavevectors could be missed, as could a weak one to a uniform strain.", "The Debye temperature is that of a Debye spectrum with the same mean frequency, and can lie far from the usual one, which rests on the sound waves.", "The dispersion's lines are in the reciprocal axes of the conventional cell, and run from Γ up to the wave that doubles the primitive cell. A point with * is interpolated, which is least sure for the lowest branches, and can make a real mode imaginary. At ζ = 0 the longitudinal modes have their shift for that direction.", "Wavevectors q are in the reciprocal axes of the conventional cell.", "The values leave out spin–orbit coupling.", "The remaining notes are on the crystal's structure and ground state.", "A real form can lie above another if it is made at high pressure or temperature. DFT can also misrank two forms, as r²SCAN puts rutile above anatase, and hcp Co above bcc."], "caution": "The crystal's structure or ground state is in some doubt; see the notes after the results.", "values": {"has_imaginary_modes": false, "highest_frequency_cm-1": 412, "optical_frequencies_at_gamma_cm-1": [62, 74, 77, 79, 102, 114, 115, 116, 119, 121, 122, 132, 136, 137, 139, 140, 141, 145, 152, 157, 159, 160, 162, 162, 170, 170, 170, 172, 174, 175, 175, 176, 180, 182, 184, 185, 190, 192, 193, 197, 205, 205, 206, 209, 212, 333, 334, 334, 335, 336, 338, 344, 347, 348, 349, 352, 352, 352, 357, 357, 360, 369, 376, 382, 395, 396, 397, 397, 412], "frequencies_at_zone_boundary_cm-1": {"q = (0, 0, 1/2)": [36, 36, 40, 40, 70, 70, 96, 96, 104, 104, 120, 120, 122, 122, 129, 129, 132, 132, 152, 152, 153, 153, 156, 156, 165, 165, 166, 166, 168, 168, 172, 172, 173, 173, 177, 177, 184, 184, 189, 189, 194, 194, 202, 202, 204, 204, 211, 211, 333, 333, 335, 335, 337, 337, 347, 347, 348, 348, 352, 352, 355, 355, 359, 359, 377, 377, 388, 388, 398, 398, 410, 410], "q = (0, 1/2, 0)": [74, 74, 78, 78, 102, 102, 107, 107, 112, 112, 114, 114, 128, 128, 136, 136, 136, 136, 140, 140, 145, 145, 149, 149, 155, 155, 155, 155, 164, 164, 165, 165, 170, 170, 175, 175, 184, 184, 187, 187, 202, 202, 204, 204, 205, 205, 208, 208, 332, 332, 334, 334, 342, 342, 347, 347, 349, 349, 354, 354, 361, 361, 367, 367, 374, 374, 383, 383, 399, 399, 401, 401], "q = (1/2, 0, 0)": [76, 76, 80, 80, 101, 101, 108, 108, 110, 110, 119, 119, 132, 132, 134, 134, 135, 135, 144, 144, 146, 146, 147, 147, 150, 150, 151, 151, 159, 159, 168, 168, 179, 179, 181, 181, 184, 184, 188, 188, 196, 196, 199, 199, 205, 205, 208, 208, 331, 331, 333, 333, 338, 338, 338, 338, 352, 352, 354, 354, 374, 374, 374, 374, 378, 378, 380, 380, 397, 397, 397, 397], "q = (0, 1/2, 1/2)": [85, 85, 85, 85, 88, 88, 88, 88, 127, 127, 127, 127, 133, 133, 133, 133, 136, 136, 136, 136, 142, 142, 142, 142, 154, 154, 154, 154, 165, 165, 165, 165, 174, 174, 174, 174, 185, 185, 185, 185, 203, 203, 203, 203, 206, 206, 206, 206, 333, 333, 333, 333, 344, 344, 344, 344, 351, 351, 351, 351, 364, 364, 364, 364, 378, 378, 378, 378, 400, 400, 400, 400], "q = (1/2, 0, 1/2)": [86, 86, 86, 86, 92, 92, 92, 92, 121, 121, 121, 121, 130, 130, 130, 130, 138, 138, 138, 138, 147, 147, 147, 147, 152, 152, 152, 152, 164, 164, 164, 164, 180, 180, 180, 180, 187, 187, 187, 187, 196, 196, 196, 196, 206, 206, 206, 206, 332, 332, 332, 332, 338, 338, 338, 338, 352, 352, 352, 352, 374, 374, 374, 374, 379, 379, 379, 379, 397, 397, 397, 397], "q = (1/2, 1/2, 1/2)": [97, 97, 97, 97, 112, 112, 112, 112, 117, 117, 117, 117, 130, 130, 130, 130, 142, 142, 142, 142, 142, 142, 142, 142, 152, 152, 152, 152, 157, 157, 157, 157, 178, 178, 178, 178, 180, 180, 180, 180, 204, 204, 204, 204, 204, 204, 204, 204, 339, 339, 339, 339, 340, 340, 340, 340, 357, 357, 357, 357, 357, 357, 357, 357, 392, 392, 392, 392, 397, 397, 397, 397], "q = (1/2, 1/2, 0)": [100, 100, 100, 100, 112, 112, 112, 112, 120, 120, 120, 120, 127, 127, 127, 127, 138, 138, 138, 138, 143, 143, 143, 143, 152, 152, 152, 152, 161, 161, 161, 161, 174, 174, 174, 174, 182, 182, 182, 182, 202, 202, 202, 202, 206, 206, 206, 206, 339, 339, 339, 339, 340, 340, 340, 340, 356, 356, 356, 356, 359, 359, 359, 359, 391, 391, 391, 391, 397, 397, 397, 397]}, "dispersion_cm-1": {"(ζ, 0, 0)": {"ζ = 0": [0, 0, 0, 62, 74, 77, 79, 102, 114, 115, 116, 119, 121, 122, 132, 136, 137, 139, 140, 141, 145, 152, 157, 159, 160, 162, 163, 170, 170, 170, 172, 174, 175, 175, 176, 180, 182, 184, 190, 192, 192, 193, 197, 205, 206, 206, 209, 212, 333, 334, 334, 335, 336, 338, 344, 348, 349, 349, 352, 352, 357, 357, 360, 369, 373, 376, 382, 395, 396, 397, 397, 412], "ζ = 1/4*": [40, 43, 75, 76, 87, 88, 91, 104, 106, 119, 120, 123, 125, 127, 127, 132, 133, 137, 139, 141, 144, 150, 153, 156, 157, 159, 160, 162, 162, 166, 167, 172, 177, 177, 179, 179, 183, 186, 188, 190, 193, 194, 196, 204, 206, 206, 207, 210, 333, 334, 334, 335, 335, 337, 338, 341, 346, 349, 361, 361, 362, 363, 365, 370, 375, 381, 384, 389, 392, 393, 400, 407], "ζ = 1/2": [76, 76, 80, 80, 101, 101, 108, 108, 110, 110, 119, 119, 132, 132, 134, 134, 135, 135, 144, 144, 146, 146, 147, 147, 150, 150, 151, 151, 159, 159, 168, 168, 179, 179, 181, 181, 184, 184, 188, 188, 196, 196, 199, 199, 205, 205, 208, 208, 331, 331, 333, 333, 338, 338, 338, 338, 352, 352, 354, 354, 374, 374, 374, 374, 378, 378, 380, 380, 397, 397, 397, 397]}, "(0, ζ, 0)": {"ζ = 0": [0, 0, 0, 62, 74, 77, 79, 102, 114, 115, 116, 119, 121, 122, 132, 136, 137, 139, 140, 141, 145, 152, 157, 159, 160, 162, 162, 170, 170, 170, 172, 174, 175, 176, 178, 180, 182, 184, 185, 190, 192, 197, 197, 205, 205, 206, 209, 212, 333, 334, 335, 336, 338, 340, 344, 347, 349, 351, 352, 352, 357, 357, 360, 368, 369, 376, 382, 395, 396, 397, 397, 412], "ζ = 1/4*": [38, 42, 73, 86, 88, 89, 89, 105, 106, 113, 114, 121, 125, 128, 132, 133, 133, 133, 140, 141, 143, 153, 155, 155, 157, 158, 159, 162, 168, 168, 169, 170, 171, 174, 174, 179, 182, 184, 185, 191, 196, 199, 200, 205, 205, 206, 208, 212, 331, 333, 336, 336, 338, 343, 346, 346, 348, 351, 352, 355, 358, 358, 361, 369, 373, 377, 380, 392, 396, 399, 400, 404], "ζ = 1/2": [74, 74, 78, 78, 102, 102, 107, 107, 112, 112, 114, 114, 128, 128, 136, 136, 136, 136, 140, 140, 145, 145, 149, 149, 155, 155, 155, 155, 164, 164, 165, 165, 170, 170, 175, 175, 184, 184, 187, 187, 202, 202, 204, 204, 205, 205, 208, 208, 332, 332, 334, 334, 342, 342, 347, 347, 349, 349, 354, 354, 361, 361, 367, 367, 374, 374, 383, 383, 399, 399, 401, 401]}, "(0, 0, ζ)": {"ζ = 0": [0, 0, 0, 62, 74, 78, 79, 102, 114, 115, 116, 119, 121, 122, 132, 136, 137, 139, 140, 141, 145, 152, 157, 159, 160, 162, 162, 170, 170, 170, 172, 175, 175, 176, 178, 180, 182, 184, 185, 190, 192, 193, 197, 205, 206, 209, 209, 212, 333, 334, 334, 335, 336, 338, 344, 347, 348, 349, 352, 352, 352, 357, 357, 360, 376, 377, 382, 396, 397, 397, 408, 412], "ζ = 1/4*": [18, 20, 36, 52, 58, 86, 92, 96, 106, 112, 116, 117, 122, 124, 129, 131, 134, 137, 146, 147, 148, 154, 156, 160, 161, 163, 163, 169, 169, 171, 172, 174, 174, 175, 177, 178, 181, 185, 187, 190, 193, 194, 197, 205, 205, 207, 210, 212, 333, 334, 334, 335, 336, 338, 345, 347, 348, 349, 352, 352, 353, 356, 358, 360, 376, 377, 384, 393, 397, 398, 409, 411], "ζ = 1/2": [36, 36, 40, 40, 70, 70, 96, 96, 104, 104, 120, 120, 122, 122, 129, 129, 132, 132, 152, 152, 153, 153, 156, 156, 165, 165, 166, 166, 168, 168, 172, 172, 173, 173, 177, 177, 184, 184, 189, 189, 194, 194, 202, 202, 204, 204, 211, 211, 333, 333, 335, 335, 337, 337, 347, 347, 348, 348, 352, 352, 355, 355, 359, 359, 377, 377, 388, 388, 398, 398, 410, 410]}}, "density_of_states": {"bin_width_cm-1": 25, "percent_of_modes": [0, 1, 2, 5, 10, 14, 15, 12, 8, 0, 0, 0, 0, 13, 10, 9, 2]}, "mean_frequency_cm-1": 220, "mean_frequency_by_element_cm-1": {"Ir": 149, "P": 348, "Te": 164}, "debye_temperature_of_the_mean_frequency_K": 423, "widest_gap_cm-1": 119, "branch_groups": [{"branches": 48, "range_cm-1": [0, 212], "kinetic_energy_percent": {"Te": 49, "Ir": 48}}, {"branches": 24, "range_cm-1": [331, 412], "kinetic_energy_percent": {"P": 94}}], "zero_point_energy_meV_per_atom": 41.0, "vibrational_free_energy_meV_per_atom": {"50 K": 41, "100 K": 38, "200 K": 24, "298 K": 0, "600 K": -116, "1000 K": -327}, "vibrational_entropy_J_per_K_mol_atoms": {"50 K": 1.9, "100 K": 7.9, "200 K": 19.3, "298 K": 27.8, "600 K": 44.2, "1000 K": 56.8}, "isochoric_heat_capacity_J_per_K_mol_atoms": {"50 K": 4.9, "100 K": 12.7, "200 K": 19.9, "298 K": 22.4, "600 K": 24.2, "1000 K": 24.7}, "isochoric_specific_heat_at_298_K_J_per_g_K": 0.191, "mean_on_site_force_constant_N_per_m": {"Ir": 284, "P": 228, "Te": 221}, "rms_displacement_along_one_axis_at_298_K_Å": {"Ir": 0.052, "P": 0.059, "Te": 0.057}, "rms_displacement_along_one_axis_at_0_K_Å": {"Ir": 0.026, "P": 0.041, "Te": 0.03}, "rms_displacement_by_axis_at_298_K_Å": {"Ir": {"a": 0.05, "b": 0.051, "c": 0.053}, "P": {"a": 0.058, "b": 0.059, "c": 0.061}, "Te": {"a": 0.056, "b": 0.056, "c": 0.058}}}, "structure": {"cell": {"a": 6.069, "b": 6.089, "c": 12.305}, "sites": [["Ir", "8c", 0.0209, 0.174, 0.1418], ["P", "8c", 0.123, 0.5455, 0.1898], ["Te", "8c", 0.1197, 0.2112, 0.9271]], "relaxed_in": "r²SCAN", "starting_structure": "a calculated one from the Materials Project"}, "ground_state": {"method": "r²SCAN", "program": "dft", "energy_above_hull_meV_per_atom": 36, "magnetic_order": "none"}, "notes_on_the_results": {"notes": ["The optical frequencies at Γ are without the shift of the longitudinal modes, which takes none above the highest.", "The zone's boundary is listed only where a wave doubles the cell. The softest mode there has 55% of its kinetic energy on Ir and 36% on Te, and moves the atoms mostly along b.", "The remaining notes are on the crystal's structure and ground state.", "Another structure of this formula, one built by analogy with a form of IrAsTe, in space group P2_13, lies 28 meV per atom below the crystal.", "Without spin–orbit coupling, a narrow gap in r²SCAN of a compound of Sb, Te, Hg or Tl can be too wide as well as too narrow."]}, "run_times": {"this_property": ["r²SCAN single point (24 atoms, 64 k-points): 45 s on 4 vCPUs (AMD EPYC).", "r²SCAN single point, 82 runs: from 26 s (24 atoms, 64 k-points) to 2.1 min (48 atoms, 32 k-points) on 16 vCPUs, summing to 85 min.", "r²SCAN DFPT permittivity and Born charges with their ground state (24 atoms, 48 k-points, further k-points of its own for the field's response): 3.0 min on 16 vCPUs (AMD EPYC).", "phonopy, phonon spectrum and thermal properties from given force constants (24 atoms): 5 s on 4 vCPUs (AMD EPYC).", "phonopy, phonon density of states from given force constants (24 atoms): 2 s on 4 vCPUs (AMD EPYC).", "phonopy, phonon dispersion from given force constants (24 atoms): 2 s on 4 vCPUs (AMD EPYC).", "Together these used 23 vCPU-hours."]}}